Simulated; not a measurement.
{"formula": "KNa2GaO3", "space_group": "Pnma", "property": "band gap under pressure", "method": {"name": "r²SCAN, from cells of slightly less and more volume with the shape and atoms relaxed, at 0 K", "program": "dft", "known_error": "In our tests of r²SCAN on nine mostly stiff crystals without moments, the gap's dE/d ln V was on average 1.0 eV from the measured one and its dE/dP 7 meV per GPa, though a soft crystal's error per GPa can be many times that."}, "notes": ["The remaining notes are on the crystal's structure and ground state.", "The gap in r²SCAN is typically 20 to 30% too narrow, by our tests."], "values": {"gap_slope_with_pressure_meV_per_GPa": 70.8, "gap_slope_with_log_volume_eV": -4.43, "least_direct_gap_slope_with_log_volume_eV": -4.43, "hydrostatic_bulk_modulus_GPa": 62.5}, "structure": {"cell": {"a": 6.486, "b": 6.131, "c": 10.15}, "sites": [["K", "4c", 0.1592, 0.25, 0.4653], ["Na", "8d", 0.0108, 0.0095, 0.769], ["Ga", "4c", 0.169, 0.25, 0.0103], ["O", "4a", 0, 0, 0], ["O", "4c", 0.2799, 0.25, 0.1753], ["O", "4c", 0.3289, 0.25, 0.8623]], "relaxed_in": "r²SCAN", "starting_structure": "a calculated one from the Materials Project"}, "ground_state": {"method": "r²SCAN", "program": "dft", "energy_above_hull_meV_per_atom": 0, "band_gap_eV": 3.32, "magnetic_order": "none"}, "notes_on_the_results": {"notes": ["With 2% less and more volume (steps of 0.02 in ln V), and the shape and atoms relaxed, the pressure changes by +1.31 and −1.19 GPa, which is a bulk modulus of 62.5 GPa. Each 1% of volume changes a by 0.30%, b by 0.26% and c by 0.45%.", "The r²SCAN gap changes by +89 meV when squeezed and by −88 meV when stretched, so dE/d ln V is −4.43 eV and dE/dP is 70.8 meV per GPa.", "The gap stays direct, so the least direct gap has nearly the same slope."]}, "run_times": {"this_property": ["r²SCAN relaxation in a fixed cell, 6 runs (28 atoms, 90 k-points): from 23 s (3 steps) to 57 s (4 steps) on 16 vCPUs (Intel Xeon), summing to 3.5 min.", "r²SCAN single point with band energies, 3 runs (28 atoms, 24 k-points): from 6 s (bands at 28 k-points) to 25 s (bands at 74 k-points) on 16 vCPUs, summing to 45 s.", "Together these used 67 vCPU-minutes."]}}